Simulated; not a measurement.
{"formula": "NaAuC2", "space_group": "P4/mmm", "property": "band gap", "method": {"name": "HSE06, without phonons or spin–orbit coupling, but for the values that name the coupling", "program": "dft", "known_error": "In our tests on 150 semiconductors to which it gave 1 to 4 eV, HSE06 missed the measured gap by 0.3 eV on average, and was up to about 1 eV too narrow in ionic ones."}, "notes": ["The change that spin–orbit coupling makes to the gap is from HSE06 made self-consistent with it.", "In our tests on 16 gaps under 4 eV, HSE06 with the coupling was 0.2 eV narrower than measured on average, and it can be 1 eV narrower in an ionic crystal."], "structure": {"cell": {"a": 3.729, "c": 5.201}, "sites": [["Na", "1a", 0, 0, 0], ["Au", "1d", 0.5, 0.5, 0.5], ["C", "2h", 0.5, 0.5, 0.119]], "relaxed_in": "r²SCAN", "starting_structure": "a calculated one from the Materials Project"}, "values": {"band_gap_eV": 1.79, "gap_type": "indirect", "valence_top_at": "M", "conduction_bottom_at": "R", "least_direct_gap_eV": 2.07, "least_direct_gap_at": "R", "band_gap_with_spin_orbit_eV": 1.7, "least_direct_gap_with_spin_orbit_eV": 1.96}, "ground_state": {"method": "r²SCAN", "program": "dft", "energy_above_hull_meV_per_atom": 367, "band_gap_eV": 1.3, "band_gap_with_spin_orbit_eV": 1.18, "magnetic_order": "none"}, "run_times": {"this_property": ["HSE06 single point with band energies (4 atoms, 245 k-points, bands at 8 k-points): 10 s on 16 vCPUs (AMD EPYC).", "HSE06 single point (4 atoms, 64 k-points): 5 s on 16 vCPUs (AMD EPYC).", "HSE06+SOC single point (4 atoms, 64 k-points): 14 s on 16 vCPUs (AMD EPYC).", "Together these used 7.7 vCPU-minutes."]}}